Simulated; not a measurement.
{"fragment": "CHCOH", "formula": "C2H2O", "face": "Ir(100)", "about": "Part of a network of reactions for the thermal atomic layer deposition of Ir on itself. The slab was cut from the crystal at rev-vdW-DF2's lattice (a = 3.859 Å), and is 7.7 Å thick, with its lowest 60% of atoms held. In rev-vdW-DF2 its surface energy is 22% above that of the lowest face that was tried, (111). In rev-vdW-DF2's tests of this slab with Cl, CO and an adatom, a finer k-mesh than the energies' moved an energy of adsorption by up to 0.009 eV (0.5%), a wider cell (where the site was the same) by 0.02 eV (0.9%), and more held layers by 0.06 eV (3.3%), where the percentages are of those energies' mean size. This face is as it was cut. A real clean Ir(100) takes on a denser, nearly hexagonal top layer, which many adsorbates undo, and which wasn't calculated.", "method": "Plane-wave PAW DFT. rev-vdW-DF2 made the structures and vibrations, from starts that learned potentials proposed, and r²SCAN+rVV10, optB88-vdW and RPBE are single points on those structures. optB88-vdW is close kin to rev-vdW-DF2, so their agreement shows little, and RPBE has no dispersion, so it binds large fragments too weakly. A star marks what is adsorbed. Each fragment is alone in its cell on a clean face, where a film that grows is crowded and rough. Energies are electronic, with no zero-point energy unless they say so. The slab is Ir80, with its lowest 48 atoms held, in a cell of 1.19 nm² by 25 Å, with a dipole correction. Its k-mesh is 2×2 shifted for structures and 3×3 shifted for energies, which are extrapolated from a Gaussian smearing of 0.2 eV. Each energy had a search for lower electronic states. rev-vdW-DF2's also tested for a magnet, and the other methods have spin only where it found one. Free molecules and solids were relaxed in rev-vdW-DF2 too, in cells and meshes of their own, and each method has one cutoff for them and the slab. Atoms count as bonded within 1.22 times the sum of their covalent radii plus 0.1 Å, and hollows of different stacking aren't told apart. Wavenumbers are with the slab held still, so by the reduced mass the stretch of a bond to one of its atoms is too low, by up to about half where that atom is much the lighter.", "search": "The learned potential PET-MAD relaxed 112 starts, which were made by docking it at random sites. It then tried 64 changes to the lowest. Another learned potential relaxed 144 more starts. DFT relaxed 3 of the proposed structures.", "known_errors": ["Against 9 binding energies of H, O and small molecules on Ru, Rh and Ir, derived from measurements, the mean absolute error was 0.33 eV (29% of the mean size) in rev-vdW-DF2, 0.49 (43%) in r²SCAN+rVV10, 0.33 (29%) in optB88-vdW and 0.29 (25%) in RPBE. In rev-vdW-DF2, all of them were too strong. RPBE's error is mostly that of NH₃ and two alkanes, which it binds too weakly or not at all. In rev-vdW-DF2, 7 differences between them of over 0.2 eV (0.61 on average) were 25% off, and 100% had the right sign. So rev-vdW-DF2 missed our pass mark (0.2 eV and 25%, with differences under 50% off and 85% right in sign). Trends between faces are barely tested. No measured case had a halogen, a precursor or a large ligand, or was on Mo or a compound.", "A random 75 early fragments were searched again, about three times as hard and from another seed. In rev-vdW-DF2 that found a state over 0.1 eV lower (3% of a mean formation energy) in 6 of them, by at most 0.8 eV. The larger ones among them had had about 50 to 65 starts on PET-MAD, where later ones have 112."], "first_starts_that_became_something_else_on_PET-MAD": {"CHCO* + H*": 5, "CCOH* + H*": 1}, "adsorption_energy_eV": {"reaction": "CHCOH(g) → CHCOH*", "rev-vdW-DF2": -4.39, "r²SCAN+rVV10": -4.76, "optB88-vdW": -4.24, "RPBE": -3.5, "range": "1.26 eV, 30% of their mean size (0.52 eV without RPBE)", "signs": "agree"}, "formation_energy_eV": {"reaction": "2 CH4(g) + H2O(g) → CHCOH* + 4 H2(g)", "rev-vdW-DF2": 1.11, "r²SCAN+rVV10": 1.23, "optB88-vdW": 1.19, "RPBE": 2.14, "range": "1.03 eV, 73% of their mean size (0.12 eV without RPBE)", "signs": "agree"}, "desorption": {"about": "Whole, by detailed balance with an ideal gas, assuming that every collision sticks with no barrier, on 15 sites a nm². It may react sooner. The adsorbate's atoms vibrate harmonically on a rigid slab, with imaginary modes and those under 50 cm⁻¹ raised to that, which understates the entropy of what is loosely bound.", "°C": [200, 300, 400], "rev-vdW-DF2_zero_point_change_on_adsorbing_eV": 0.09, "free_energy_of_adsorption_at_10_Pa_eV": {"rev-vdW-DF2": [-2.98, -2.69, -2.41], "r²SCAN+rVV10": [-3.36, -3.07, -2.79], "optB88-vdW": [-2.83, -2.55, -2.26], "RPBE": [-2.09, -1.81, -1.53]}, "log10_rate_constant_per_s": {"rev-vdW-DF2": [-27.6, -19.6, -14.0], "r²SCAN+rVV10": [-31.7, -23.0, -16.9], "optB88-vdW": [-26.1, -18.3, -12.9], "RPBE": [-18.2, -11.8, -7.4], "range": [13.5, 11.2, 9.5], "range_without_RPBE": [5.6, 4.7, 4.0]}}, "in_rev-vdW-DF2": {"bonded": "C to 2 Ir (×2)", "bonds_to_the_slab_Å": {"C1–Ir(s)": [2.1, 2.1], "C3–Ir(s)": [2.14, 2.14]}, "own_bonds_Å": {"C1–H2": 1.1, "C1–C3": 1.45, "C3–O4": 1.35, "O4–H5": 0.98}, "bader_charge_e": -0.26, "bader_charges_e": {"C1": -0.23, "H2": 0.08, "C3": 0.37, "O4": -1.05, "H5": 0.57}, "work_function_eV": {"clean": 5.81, "with_it": 5.57}, "d_band_centre_of_the_bonded_atoms_when_clean_eV": -2.02, "largest_move_of_a_slab_atom_Å": 0.06, "wavenumbers_cm-1": "128 174 296 316 345 425 522 665 784 1001 1059 1196 1319 2992 3557", "poses_and_their_eV_above_it_on_the_structures_mesh": [["C to 2 Ir (×2)", 0.0], ["C to 2 Ir (×2)", 0.19]], "structure_Å": "C1 0.00 0.00 1.54; H2 0.00 -0.53 2.50; C3 0.00 1.45 1.56; O4 0.00 2.05 2.77; H5 0.00 3.02 2.65; Ir(s) -1.35 -0.62 0.06; Ir(s) 1.35 -0.62 0.06; Ir(s) -1.35 2.11 0.04; Ir(s) 1.35 2.11 0.04"}, "run_times": ["a search for a fragment's poses with the learned potential PET-MAD (85 atoms): 727 s on 16 vCPUs (Intel Xeon).", "relaxations with a learned potential, and not DFT (85 atoms): 24 s on one shared H100.", "rev-vdW-DF2 relaxation of a slab, 4 runs (80 to 85 atoms): 58 to 328 s each on 16 vCPUs (AMD EPYC, Intel Xeon).", "rev-vdW-DF2 single point on a slab, with a search for lower electronic states, 3 runs (80 to 85 atoms): 29 to 641 s each on 16 vCPUs (AMD EPYC).", "r²SCAN+rVV10 single point on a slab, with a search for lower electronic states, 2 runs (80 to 85 atoms): 193 to 236 s each on 16 vCPUs (AMD EPYC).", "optB88-vdW single point on a slab, with a search for lower electronic states, 2 runs (80 to 85 atoms): 49 to 149 s each on 16 vCPUs (AMD EPYC, Intel Xeon).", "RPBE single point on a slab, with a search for lower electronic states, 2 runs (80 to 85 atoms): 56 to 126 s each on 16 vCPUs (AMD EPYC, Intel Xeon).", "rev-vdW-DF2 force constants of an adsorbate by finite differences in the DFT code (85 atoms): 861 s on 16 vCPUs (AMD EPYC)."]}